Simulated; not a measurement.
{"material": "amorphous La₅₁Zr₄₂Ge₇ oxide", "nominal_atomic_percent": {"Ge": 2.55, "La": 18.58, "O": 63.57, "Zr": 15.3}, "how_its_cells_were_made": "The learned potential PET-MAD-S 1.6 cooled 6 melts of about 99 atoms (starting temperature 3900 to 4300 K) at 87 to 280 K/ps, with its pressure corrected to DFT's, to 45% of their starting temperature, and then to 300 K in a few ps. VASP, in r²SCAN+rVV10 without spin, then relaxed each glass's atoms and volume at 0 K. Springs kept the hot anions from pairing. So fast a quench leaves more disorder than a real glass has, and the composition may really crystallise or unmix.", "cell": "Number 5 of 6. One cell's values scatter about the glass's.", "atoms_in_the_cell": {"Ge": 3, "La": 18, "O": 63, "Zr": 15}, "structure": {"method": "A learned potential's quench, last relaxed in r²SCAN+rVV10 by our DFT code.", "cubic_cell_side_angstrom": 11.357, "positions_angstrom": {"Ge": [[9.5, 10.29, 11.26], [1.52, 6.53, 8.35], [3.18, 10.09, 5.86]], "La": [[7.44, 3.36, 10.1], [4.26, 10.01, 2.32], [8.33, 11.3, 8.32], [4.6, 2.16, 7.99], [7.86, 8.96, 2.43], [1.75, 0.21, 10.62], [2.92, 7.16, 4.76], [10.38, 6.75, 4.5], [6.12, 4.44, 4.73], [8.04, 1.35, 1.92], [5.26, 6.27, 1.71], [0.81, 0.61, 2.88], [3.51, 8.3, 10.59], [4.06, 2.66, 1.2], [9.81, 2.96, 4.75], [10.17, 6.91, 10.32], [2.34, 3.93, 10.04], [1.56, 5.87, 1.38]], "O": [[4.42, 4.28, 9.07], [8.82, 3.37, 0.72], [0.49, 0.45, 8.33], [3.74, 4.88, 0.61], [6.22, 2.02, 0.39], [1.17, 5.62, 5.36], [8.41, 8.45, 4.99], [4.75, 3.14, 3.37], [2.99, 6.82, 7.47], [3.33, 7.71, 1.48], [10.83, 9.39, 3.95], [4.38, 8.91, 6.28], [5.28, 7.08, 9.39], [6.54, 10.84, 1.43], [8.29, 7.45, 8.69], [2.79, 9.69, 4.21], [10.77, 5.15, 0.45], [3.95, 4.52, 6.35], [8.66, 8.73, 11.28], [1.03, 7.27, 3.18], [1.95, 9.54, 9.42], [4.44, 5.92, 3.84], [3.18, 0.97, 2.65], [2.3, 2.52, 7.72], [0.13, 7.56, 8.12], [8.97, 5.15, 5.82], [6.31, 6.69, 6.48], [6.7, 4.56, 7.95], [10.54, 10.02, 9.9], [9.94, 9.89, 7.1], [3.38, 1.87, 10.33], [10.01, 10.26, 1.58], [7.87, 6.09, 11.28], [1.02, 4.84, 8.07], [9.45, 4.94, 8.81], [3.35, 0.46, 6.24], [9.52, 7.26, 2.29], [8.75, 0.95, 6.14], [5.85, 8.55, 3.71], [7.2, 5.32, 2.78], [1.95, 6.41, 10.06], [6.64, 9.84, 9.67], [2.07, 2.41, 4.96], [0.11, 1.02, 0.58], [5.58, 2.16, 5.83], [11.35, 2.86, 6.6], [6.9, 10.43, 6.4], [8.21, 11.02, 3.8], [10.15, 4.79, 3.22], [4.15, 10.63, 11.26], [9.0, 2.23, 8.79], [11.23, 0.53, 5.11], [1.51, 3.4, 1.28], [10.33, 2.06, 2.65], [8.42, 0.27, 10.93], [6.36, 1.24, 9.17], [1.56, 10.04, 6.59], [0.18, 2.95, 10.12], [1.62, 10.18, 1.54], [7.62, 2.45, 4.02], [5.29, 0.11, 4.11], [5.93, 8.23, 0.63], [0.37, 7.78, 0.44]], "Zr": [[0.33, 9.68, 8.21], [6.97, 7.92, 10.27], [8.13, 5.85, 7.47], [6.01, 11.35, 10.89], [4.87, 5.78, 7.88], [9.65, 10.42, 5.2], [10.59, 3.31, 8.45], [1.97, 4.04, 6.24], [3.99, 1.64, 4.41], [0.26, 8.84, 2.07], [6.97, 0.78, 5.14], [1.22, 1.03, 6.59], [8.9, 5.36, 1.7], [6.44, 8.61, 5.6], [10.96, 2.97, 0.8]]}}, "density": {"method": "The volume that VASP's r²SCAN+rVV10 gave after the learned potential's quench.", "known_error": "It was 4% from the measured density (root mean square) in 45 oxide glasses and dense films.", "g_per_cm3": 5.77}, "thermal_conductivity": {"method": "Calculated by the harmonic theory of Allen and Feldman, in r²SCAN+rVV10 without spin, by our plane-wave PAW DFT code. That relaxed the cell's atoms again at its volume, to 0.003 eV/Å, and found its force constants by perturbation theory, at 500 eV and Γ. They were interpolated to 4×4×4 wavevectors, with the long-ranged forces of the Born charges. A mode's diffusivity sums its couplings to the others by the heat flux, and we gave that sum's delta function a Gaussian's standard deviation of 0.97 meV, which is four spacings of the lower half of the modes. The modes have Bose–Einstein statistics, and the structure is frozen at every temperature. Anharmonicity, the long free paths of sound waves, any electrons' heat and a film's interfaces are left out.", "known_error": "It usually reads low, and it failed its check on films. For about 55 bulk oxide glasses at room temperature, it gave a median 0.8 of the measured value, and 0.65 to 1.1 for eight in ten. About a quarter of those were measured as diffusivities, which we multiplied by our own heat capacities. For 19 oxide and nitride films the median was 0.8 too, but that range was 0.5 to 1.6, and it predicted the changes between one laboratory's films no better than assuming none. In–Zn and In–Ga–Zn oxides read 0.45 to 0.75, and no oxide of Hf or Zr could be checked. Other temperatures are nearly unchecked, and the cold values can be much lower still, as Si₃N₄'s was at 100 K.", "cautions": ["Some of these results are doubtful; see the notes after them."], "at_300_k_w_per_m_k": 0.757, "along_x_y_and_z_at_300_k_w_per_m_k": [0.753, 0.782, 0.738], "by_temperature_w_per_m_k": {"100 K": 0.409, "150 K": 0.549, "200 K": 0.646, "250 K": 0.712, "300 K": 0.757, "400 K": 0.812, "500 K": 0.841, "600 K": 0.858}, "notes_on_the_results": {"cautions": ["In this cell, some interpolated modes away from Γ are imaginary, and are left out."]}}, "dielectric_response": {"method": "Perturbation theory in r²SCAN+rVV10 by our DFT code, on a shifted 2×2×2 mesh, with the ions' part from the harmonic modes at Γ. One soft mode can dominate that part in a cell.", "known_error": "These weren't themselves checked against measurements. In 356 oxide cells both constants were a median 2% above those of a method in VASP, whose static constant erred by about 25% against measured oxides. That one was 1.6 to 1.8 times too high for five of nine films with much La or Zr, and only 0.4 to 0.6 of the four highest measured constants, those of Nb₂O₅, SrTa₂O₆, LaLuO₃ and a bismuth borate.", "electronic_dielectric_constant": 4.24, "static_dielectric_constant": 25.4, "mean_born_charges_e": {"Ge": 3.41, "La": 4.17, "O": -2.54, "Zr": 4.97}}, "notes_on_the_results": {"remarks": ["1 of the 6 melts showed Bragg peaks at first, and ended amorphous only when cooled again, faster."]}, "run_times": ["r²SCAN+rVV10 relaxation, perturbation theory with a field and Allen–Feldman sums in our DFT code (99 atoms): 591 s on 16 vCPUs (AMD EPYC)."]}